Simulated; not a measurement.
{"material": "amorphous SiO₂/largely crystalline HfO₂ with an oxide layer of 75% Ti and 25% Tb", "family": "dipole layers between amorphous silica and largely crystalline hafnia", "design": {"dopant": "Tb", "codopant": "Ti", "share": 75}, "added_cations_1e14_per_cm2": {"Tb": 1.81, "Ti": 5.44}, "method": "Learned potentials made this structure. NEP89 quenched the two films, and PET-MAD relaxed them, and then, with every mass set to 25 u, melted the middle of the stack at 5000 K, held it at 3200 K for 4.5 ps, cooled it to 1400 K in 9 ps and then to 100 K, and relaxed it. r²SCAN in our DFT code at 500 eV (PAW, Γ point, dipole correction) then relaxed it for up to 12 steps, towards 0.12 eV/Å. Atoms tagged 0 stayed where the potentials put them, and those tagged 2 moved as one body. The undoped stacks' and crystalline oxides' values were calculated beforehand in our DFT code, with the same PAW files. A threshold shift is the vacuum step of a blank, which is the same stack with a layer of HfO₂, less this stack's. The learned potential is poor for open 4f shells, so it melted Y in place of Tb, and only the DFT relaxation tells the two apart. There Tb is trivalent, with its 4f electrons held in the core, so their levels are left out of the gap.", "check_against_measurements": "This method missed its check: for six elements, differences between mean shifts were 0.32 V off, where 0.25 was allowed and predicting no change gives 0.44. That supports a large change's direction, and not its size. The other quantities are unchecked. No measured shift was compared for Tb. Measured with Ti alone, in other stacks: about +0.25 V for 1 nm of its oxide (Maeng et al., Applied Physics Letters 96, 082905, 2010).", "limits": "There is no silicon channel, gate metal or fixed charge, and the layer was put at the interface by hand. The potentials have no explicit long-range electrostatics. PET-MAD's energies favour large dipoles more than r²SCAN's do, so it probably exaggerates differences between layers. The slab's free faces can set its gap. The melt's height is fixed by an assumed volume for each oxide, which the added thickness mostly repeats.", "note": "This is one small glass. Its step scatters from glass to glass by 0.6 to 1.2 V, depending on the layer, so only the mean of many is a prediction. A state's shares are as our DFT code divides it among the atoms, and another division would give other shares.", "caution": "Some of these results are doubtful; see the notes after them.", "zero_of_the_shifts": "The blank only adds HfO₂ to HfO₂, which should shift nothing, yet its vacuum step lies 0.26 ± 0.05 V from that of the stack with no layer, for an unknown cause. So the zero of these shifts is unsure by about that much, and those from the blank were mostly more negative than the measured ones. This layer's mean shift is negative from the blank and positive from the stack with no layer, so the calculation doesn't show which way it moves a threshold.", "threshold_shift_of_all_cells_V": {"mean": -0.127, "standard_error": 0.06, "cells": 128, "mean_from_the_stack_with_no_layer": 0.138}, "r2SCAN": {"vacuum_step_hafnia_less_silica_eV": -1.433, "slab_gap_eV": 3.121, "highest_filled_state_shares": {"Si": 0.02, "O": 0.95, "Hf": 0.02, "Ti": 0.0, "Tb": 0.01}, "lowest_empty_state_shares": {"Si": 0.0, "O": 0.19, "Hf": 0.02, "Ti": 0.79, "Tb": 0.0}, "threshold_shift_V": 0.06, "largest_force_left_eV_per_angstrom": 0.041, "dopants": {"Tb": {"effective_coordination_number": 5.91, "oxygen_bond_angstrom": 2.296, "share_of_its_oxygens_on_Si": 0.31, "share_of_its_oxygens_on_Hf": 0.62}, "Ti": {"effective_coordination_number": 4.26, "oxygen_bond_angstrom": 1.872, "share_of_its_oxygens_on_Si": 0.3, "share_of_its_oxygens_on_Hf": 0.61}}, "Si_O_Si_bridges": 42, "oxygens_on_one_Si": 12, "O_O_bonds": 0}, "structure_from_the_learned_potentials": {"cell_angstrom": [10.5, 10.5, 29.0], "elements": "Si Si Si O Si O Si O O O O Si Si Si Si O O Si O Si Si O O Si O Si O O Si O O Si O Si O Si Si O Si Si Si O O O O O O O O Si O O O O Si O O O O O O O O O O O O O O O O O O Hf Hf O O O O O O O O O Hf O O O O O O O O Hf O O O Hf O Hf O O Hf O Hf Hf Hf O O O Hf O O Hf Hf O O Hf O O Hf Hf O O O Hf Hf O O Hf Hf O Hf O O O O Hf Hf O O Hf O O Ti Tb O Ti Ti O O O O Ti O Tb O O O Ti O O O O Ti O O", "tags": "10111100011101110101110110100110100001000111000001010100100100000101011121111211211122212221211122121122112222222211222211212111121121211212122111111111111111111111111", "positions_angstrom": [[3.42, 7.557, 11.132], [4.583, 10.281, 6.167], [5.72, 5.826, 11.223], [9.663, 8.608, 10.339], [7.039, 1.732, 14.888], [8.308, 3.767, 10.123], [7.96, 3.932, 8.553], [3.571, 0.845, 5.41], [2.392, 4.998, 7.672], [1.651, 2.3, 11.693], [5.955, 6.699, 9.83], [4.71, 9.123, 13.193], [2.43, 1.911, 5.926], [2.894, 1.316, 11.422], [4.432, 3.271, 10.362], [2.923, 0.763, 9.886], [4.439, 0.126, 7.77], [1.689, 3.88, 11.318], [9.932, 1.533, 7.426], [9.344, 4.769, 10.858], [9.402, 10.083, 10.914], [4.397, 8.838, 11.588], [4.771, 2.489, 8.948], [1.464, 9.563, 12.229], [5.576, 4.299, 10.704], [3.667, 1.329, 8.572], [3.186, 6.843, 9.698], [2.744, 3.464, 5.498], [8.448, 7.494, 6.724], [7.515, 0.182, 14.964], [2.732, 0.072, 12.426], [3.612, 7.319, 6.455], [4.279, 6.367, 11.91], [7.721, 10.218, 5.986], [0.664, 5.128, 5.806], [2.115, 6.365, 8.503], [6.062, 6.389, 8.193], [0.405, 10.437, 11.409], [2.249, 4.91, 6.047], [8.604, 1.15, 8.279], [9.87, 1.815, 5.822], [2.97, 4.008, 10.287], [1.953, 8.14, 11.594], [8.93, 6.187, 10.184], [9.361, 3.34, 5.485], [0.924, 1.578, 5.357], [7.606, 2.42, 8.095], [9.434, 7.773, 8.002], [8.337, 8.736, 5.684], [9.828, 7.296, 9.46], [4.711, 6.505, 7.333], [4.285, 2.158, 11.569], [7.852, 10.403, 7.599], [8.442, 9.949, 12.216], [9.651, 4.77, 6.228], [9.295, 4.494, 7.801], [0.735, 6.553, 9.26], [6.132, 10.405, 5.641], [3.072, 6.178, 5.398], [1.875, 4.726, 12.654], [4.128, 8.732, 5.868], [7.008, 7.414, 7.418], [8.808, 6.131, 5.894], [6.715, 4.896, 8.182], [2.352, 7.602, 7.464], [0.927, 9.31, 13.728], [8.712, 0.802, 5.243], [4.832, 10.434, 14.106], [2.51, 1.845, 7.554], [8.934, 0.675, 9.806], [6.626, 5.791, 12.544], [0.344, 4.259, 10.524], [8.628, 1.673, 23.684], [3.489, 6.692, 19.554], [9.542, 1.719, 17.154], [9.817, 8.639, 20.066], [9.088, 3.738, 17.894], [8.598, 3.424, 21.73], [1.587, 7.027, 19.089], [9.51, 5.136, 20.03], [0.944, 8.659, 23.757], [7.118, 6.223, 18.226], [7.948, 2.584, 16.004], [2.122, 9.991, 18.797], [4.753, 5.161, 22.214], [8.632, 8.665, 23.693], [8.595, 10.412, 21.738], [0.897, 2.458, 17.743], [5.872, 3.414, 21.917], [3.382, 1.666, 23.696], [8.601, 6.923, 21.728], [9.668, 1.64, 20.165], [0.628, 6.917, 21.928], [4.5, 3.574, 19.277], [4.43, 8.608, 20.02], [6.627, 3.702, 19.036], [3.384, 8.656, 23.684], [7.342, 6.914, 23.31], [3.682, 1.357, 17.373], [10.008, 5.169, 22.215], [0.781, 5.328, 16.444], [4.597, 1.65, 20.008], [7.337, 3.419, 23.31], [3.349, 6.895, 21.736], [8.5, 6.999, 19.513], [3.973, 10.396, 19.156], [10.008, 8.664, 22.227], [3.343, 10.418, 21.739], [3.344, 3.405, 21.73], [3.382, 5.152, 23.69], [10.009, 1.667, 22.222], [0.942, 1.667, 23.752], [0.939, 5.167, 23.748], [7.34, 10.416, 23.318], [8.526, 10.367, 19.569], [4.883, 5.301, 20.178], [0.62, 3.417, 21.931], [2.093, 10.412, 23.327], [6.193, 8.662, 23.742], [0.622, 10.414, 21.944], [8.396, 3.182, 19.7], [7.158, 4.504, 17.087], [6.187, 5.165, 23.739], [8.466, 5.464, 15.719], [8.629, 5.173, 23.681], [0.674, 8.717, 18.423], [9.997, 6.844, 15.866], [2.732, 10.227, 15.728], [4.404, 7.018, 17.84], [2.092, 6.908, 23.321], [8.446, 4.152, 14.059], [9.805, 10.308, 18.023], [4.752, 1.666, 22.22], [6.277, 7.584, 15.992], [6.19, 1.672, 23.743], [2.602, 2.903, 15.396], [7.344, 8.704, 19.082], [4.76, 8.66, 22.217], [1.556, 4.655, 14.606], [5.868, 10.416, 21.933], [3.682, 5.111, 14.907], [2.092, 3.413, 23.319], [5.874, 6.911, 21.919], [2.808, 4.622, 18.985], [1.946, 8.437, 14.882], [0.722, 4.788, 18.457], [0.903, 8.381, 16.444], [4.459, 0.223, 15.99], [5.966, 7.874, 17.65], [9.68, 7.113, 17.897], [5.112, 9.721, 17.461], [10.294, 3.716, 14.514], [6.198, 4.476, 15.182], [1.878, 1.534, 16.449], [7.419, 2.502, 13.536], [5.403, 6.423, 14.255], [0.288, 1.027, 15.773], [3.695, 8.119, 14.085], [7.823, 1.404, 18.545], [4.482, 3.643, 15.637], [4.964, 4.025, 17.315], [5.476, 1.907, 15.425], [9.154, 4.883, 12.423], [6.22, 8.455, 13.372], [7.865, 9.259, 13.814], [8.924, 8.094, 14.605], [1.149, 6.772, 14.497]]}, "structure_after_r2SCAN": {"cell_angstrom": [10.5, 10.5, 29.0], "elements": "Si Si Si O Si O Si O O O O Si Si Si Si O O Si O Si Si O O Si O Si O O Si O O Si O Si O Si Si O Si Si Si O O O O O O O O Si O O O O Si O O O O O O O O O O O O O O O O O O Hf Hf O O O O O O O O O Hf O O O O O O O O Hf O O O Hf O Hf O O Hf O Hf Hf Hf O O O Hf O O Hf Hf O O Hf O O Hf Hf O O O Hf Hf O O Hf Hf O Hf O O O O Hf Hf O O Hf O O Ti Tb O Ti Ti O O O O Ti O Tb O O O Ti O O O O Ti O O", "tags": "10111100011101110101110110100110100001000111000001010100100100000101011121111211211122212221211122121122112222222211222211212111121121211212122111111111111111111111111", "positions_angstrom": [[3.447, 7.547, 11.114], [4.583, 10.281, 6.167], [5.738, 5.842, 11.172], [9.67, 8.607, 10.336], [7.118, 1.576, 14.834], [8.289, 3.772, 10.125], [7.96, 3.932, 8.553], [3.571, 0.845, 5.41], [2.392, 4.998, 7.672], [1.66, 2.306, 11.7], [5.954, 6.732, 9.804], [4.771, 9.08, 13.16], [2.43, 1.911, 5.926], [2.906, 1.325, 11.423], [4.428, 3.279, 10.345], [2.938, 0.762, 9.893], [4.439, 0.126, 7.77], [1.682, 3.871, 11.262], [9.932, 1.533, 7.426], [9.344, 4.753, 10.856], [9.436, 10.088, 10.898], [4.432, 8.829, 11.558], [4.771, 2.489, 8.948], [1.498, 9.565, 12.213], [5.563, 4.32, 10.667], [3.667, 1.329, 8.572], [3.197, 6.821, 9.691], [2.744, 3.464, 5.498], [8.448, 7.494, 6.724], [7.588, 0.03, 14.983], [2.758, 0.078, 12.426], [3.612, 7.319, 6.455], [4.305, 6.36, 11.893], [7.721, 10.218, 5.986], [0.664, 5.128, 5.806], [2.115, 6.365, 8.503], [6.062, 6.389, 8.193], [0.441, 10.434, 11.387], [2.249, 4.91, 6.047], [8.604, 1.15, 8.279], [9.87, 1.815, 5.822], [2.959, 3.988, 10.236], [1.992, 8.149, 11.572], [8.944, 6.187, 10.208], [9.361, 3.34, 5.485], [0.924, 1.578, 5.357], [7.606, 2.42, 8.095], [9.434, 7.773, 8.002], [8.337, 8.736, 5.684], [9.829, 7.292, 9.461], [4.711, 6.505, 7.333], [4.284, 2.184, 11.57], [7.852, 10.403, 7.599], [8.488, 9.958, 12.212], [9.651, 4.77, 6.228], [9.295, 4.494, 7.801], [0.741, 6.561, 9.267], [6.132, 10.405, 5.641], [3.072, 6.178, 5.398], [1.893, 4.761, 12.564], [4.128, 8.732, 5.868], [7.008, 7.414, 7.418], [8.808, 6.131, 5.894], [6.715, 4.896, 8.182], [2.352, 7.602, 7.464], [0.966, 9.256, 13.703], [8.712, 0.802, 5.243], [4.883, 10.39, 14.072], [2.51, 1.845, 7.554], [8.954, 0.68, 9.803], [6.698, 5.831, 12.437], [0.328, 4.228, 10.478], [8.627, 1.477, 23.565], [3.54, 6.491, 19.425], [9.631, 1.53, 17.078], [9.839, 8.453, 19.955], [9.136, 3.568, 17.809], [8.597, 3.228, 21.611], [1.639, 6.85, 18.983], [9.515, 4.96, 19.929], [0.942, 8.463, 23.638], [7.156, 6.048, 18.119], [8.063, 2.448, 15.906], [2.142, 9.826, 18.722], [4.751, 4.966, 22.095], [8.63, 8.47, 23.574], [8.594, 10.217, 21.619], [0.956, 2.303, 17.638], [5.871, 3.219, 21.798], [3.381, 1.47, 23.577], [8.6, 6.728, 21.609], [9.689, 1.454, 20.036], [0.627, 6.722, 21.809], [4.532, 3.366, 19.115], [4.459, 8.412, 19.913], [6.649, 3.488, 18.9], [3.382, 8.461, 23.565], [7.341, 6.719, 23.191], [3.735, 1.266, 17.339], [10.007, 4.974, 22.096], [0.863, 5.207, 16.315], [4.629, 1.468, 19.917], [7.335, 3.223, 23.191], [3.348, 6.699, 21.617], [8.538, 6.81, 19.399], [3.982, 10.22, 19.104], [10.007, 8.469, 22.108], [3.341, 10.222, 21.62], [3.342, 3.21, 21.611], [3.38, 4.957, 23.571], [10.008, 1.471, 22.103], [0.94, 1.472, 23.633], [0.938, 4.971, 23.629], [7.338, 10.221, 23.199], [8.546, 10.178, 19.446], [4.906, 5.086, 20.053], [0.619, 3.221, 21.812], [2.092, 10.217, 23.208], [6.192, 8.467, 23.623], [0.62, 10.218, 21.825], [8.414, 2.993, 19.584], [7.222, 4.343, 16.989], [6.186, 4.97, 23.62], [8.579, 5.286, 15.628], [8.628, 4.978, 23.562], [0.72, 8.54, 18.34], [10.062, 6.721, 15.759], [2.786, 10.145, 15.684], [4.453, 6.854, 17.711], [2.09, 6.713, 23.202], [8.616, 3.922, 14.04], [9.843, 10.119, 17.917], [4.75, 1.471, 22.101], [6.389, 7.51, 15.921], [6.188, 1.476, 23.624], [2.717, 2.781, 15.28], [7.371, 8.519, 18.975], [4.758, 8.465, 22.098], [1.678, 4.556, 14.517], [5.866, 10.22, 21.814], [3.778, 5.008, 14.774], [2.091, 3.217, 23.2], [5.873, 6.715, 21.8], [2.854, 4.443, 18.837], [1.999, 8.334, 14.81], [0.752, 4.652, 18.344], [0.963, 8.25, 16.369], [4.521, 0.13, 15.964], [6.012, 7.735, 17.577], [9.732, 6.927, 17.79], [5.117, 9.575, 17.41], [10.468, 3.518, 14.428], [6.294, 4.351, 15.078], [1.949, 1.421, 16.318], [7.509, 2.316, 13.472], [5.512, 6.355, 14.178], [0.349, 0.89, 15.667], [3.769, 8.066, 14.05], [7.847, 1.212, 18.43], [4.585, 3.55, 15.507], [5.017, 3.948, 17.188], [5.587, 1.795, 15.432], [9.193, 4.812, 12.433], [6.28, 8.419, 13.318], [7.94, 9.165, 13.764], [8.99, 7.965, 14.512], [1.22, 6.688, 14.401]]}, "notes_on_the_results": {"known_limit": "Where our DFT code holds a lanthanide's 4f shell in the core, it uses pslibrary's PAW files with an added f projector. That projector was set by agreement with VASP, so a repeat in VASP isn't wholly independent. "}, "run_times": ["melt and quench of 2 cells with the learned potential PET-MAD, 64 runs (167 atoms): 2,082 to 5,155 s each on 4 vCPUs (AMD EPYC, Intel Xeon).", "r²SCAN relaxation in our DFT code, 128 runs (167 atoms): 120 to 1,335 s each on 16 vCPUs (AMD EPYC, Intel Xeon).", "HSE06 single point in our DFT code, 4 runs (167 atoms): 457 to 1,070 s each on 16 vCPUs (AMD EPYC, Intel Xeon)."]}